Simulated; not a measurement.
{"formula": "SrCu3Zr4O12", "space_group": "Im-3", "property": "Bader charges", "method": {"name": "r²SCAN+U (U = 3 eV on Cu), with Bader's analysis of the density", "program": "our DFT code", "known_error": "In our tests on over 100 crystals, our DFT code's and VASP's mean charges of an element differed by 0.01 e in the median, and by about 0.3 e at most, in perchlorates, where our DFT code's match a calculation with all the electrons."}, "notes": ["A Bader charge is not an oxidation state: in a salt it's usually smaller, and in an alloy it also counts how the atoms share the space.", "Our own script averages the atoms' charges, and gives any maximum of the density on a bond between two like atoms of a non-metal or metalloid to those atoms.", "The remaining notes are on the crystal's structure and ground state.", "In our tests on ten oxides and oxychlorides of divalent Cu, the gap in r²SCAN with a U missed measured ones by 0.4 eV on average, and was from 1.0 too narrow to 0.4 too wide.", "r²SCAN+U can choose the wrong magnetic order, or give one to a crystal that really has none."], "structure": {"cell": {"a": 7.806}, "sites": [["Sr", "2a", 0, 0, 0], ["Cu", "6b", 0, 0.5, 0.5], ["Zr", "8c", 0.25, 0.25, 0.25], ["O", "24g", 0, 0.1693, 0.3096]], "relaxed_in": "r²SCAN+U (U = 3 eV on Cu)", "starting_structure": "a calculated one from the Alexandria database"}, "values": {"mean_charges_e": {"Sr": 1.59, "Cu": 1.2, "Zr": 2.68, "O": -1.32}, "mean_basin_volumes_Å3": {"Sr": 15.1, "Cu": 10.5, "Zr": 9.9, "O": 12.6}}, "ground_state": {"method": "r²SCAN+U", "program": "our DFT code", "energy_above_hull_meV_per_atom": 58, "magnetic_order": "antiferromagnetic"}, "run_times": {"this_property": ["Our DFT code, r²SCAN+U single point with Bader charges (40 atoms, 108 k-points, spin-polarised): 30 s on 16 vCPUs (AMD EPYC)."]}}